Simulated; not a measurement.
{"formula": "(C4H6O4)(CH4N2S)2", "space_group": "P-1", "property": "effective masses", "method": {"name": "r²SCAN+rVV10 without spin–orbit coupling or phonons, as the bare bands' conductivity masses, averaged over each edge's carriers at 300 K", "program": "The DFT code and BoltzTraP2 26.3.1"}, "notes": ["A carrier's mass is the harmonic mean over directions.", "The distance to the next band is the least at one k-point, among the states within 0.1 eV of the edge.", "Values are capped at 50 mₑ. A heavier mass is only rough, and the interpolation's noise can make it far too light.", "Coordinates of k are in the reciprocal axes of the conventional cell.", "The remaining notes are on the crystal's structure and ground state.", "In a crystal of molecules, the gap in r²SCAN+rVV10 was typically 35 to 45% narrower than by G₀W₀ in our tests."], "values": {"electron_mass_mₑ": 5.1, "electron_masses_by_direction_mₑ": {"at 11° from [111]": 2.2, "at 2° from [11−1]": 8.1, "at 16° from [1−10]": "over 50"}, "electron_density_of_states_mass_mₑ": 8.8, "effective_density_of_conduction_states_at_300_K_per_cm3": 6.6e+20, "conduction_bottom_at": "zone-boundary point k = (−0.5, 0.5, 0.5)", "distance_to_the_next_conduction_band_eV": 1.49, "hole_mass_mₑ": 3.3, "hole_masses_by_direction_mₑ": {"along [101]": 1.1, "at 20° from the normal to the ac plane": 40, "at 28° from [10−1]": "over 50"}, "hole_density_of_states_mass_mₑ": 8.0, "effective_density_of_valence_states_at_300_K_per_cm3": 5.6e+20, "valence_top_at": "zone-boundary point k = (0, 0.5, 0)", "distance_to_the_next_valence_band_eV": 0.02}, "structure": {"cell": {"a": 5.942, "b": 7.294, "c": 8.393, "alpha": 99.75, "beta": 109.25, "gamma": 113.06}, "sites": [["C", "2i", 0.0252, 0.0967, 0.2968], ["C", "2i", 0.0689, 0.4108, 0.7729], ["C", "2i", 0.4175, 0.007, 0.9115], ["H", "2i", 0.0712, 0.2365, 0.3998], ["H", "2i", 0.0673, 0.7284, 0.0635], ["H", "2i", 0.0686, 0.0458, 0.6732], ["H", "2i", 0.2069, 0.1129, 0.2827], ["H", "2i", 0.2118, 0.613, 0.4613], ["H", "2i", 0.2866, 0.4024, 1.0156], ["H", "2i", 0.3434, 0.7256, 0.3219], ["O", "2i", 0.1574, 0.9176, 0.8749], ["O", "2i", 0.4816, 0.9082, 0.1777], ["N", "2i", 0.0988, 0.3592, 0.9199], ["N", "2i", 0.1824, 0.6495, 0.347], ["S", "2i", 0.3448, 0.548, 0.7364]], "relaxed_in": "r²SCAN+rVV10", "starting_structure": "a measured one from the Crystallography Open Database"}, "ground_state": {"method": "r²SCAN+rVV10", "program": "dft", "energy_above_hull_meV_per_atom": 149, "magnetic_order": "none"}, "notes_on_the_results": {"notes": ["Electrons, whose edge lies at the zone-boundary point k = (−0.5, 0.5, 0.5): 2.16 mₑ at 11° from [111], 8.09 at 2° from [11−1] and 620 at 16° from [1−10], with a harmonic mean of 5.10. Their density-of-states mass, with all bands and valleys, is 8.84 mₑ. At the edge's own wavevector, the next band lies 1.61 eV higher. Among the states within 0.1 eV of the edge, that vertical distance falls to about 1.49 eV.", "Holes, whose edge lies at the zone-boundary point k = (0, 0.5, 0): 1.15 mₑ along [101], 39.8 at 20° from the normal to the ac plane and 120 at 28° from [10−1], with a harmonic mean of 3.33. Their density-of-states mass, with all bands and valleys, is 7.97 mₑ. At the edge's own wavevector, the next band lies 0.16 eV lower. Among the states within 0.1 eV of the edge, that vertical distance falls to about 0.02 eV."], "on_the_method": {"known_error": "We have no test on crystals of molecules or on bands as narrow as its electrons' and holes', whose masses depend strongly on the functional, and whose real carriers often hop as small polarons."}}, "run_times": {"this_property": ["r²SCAN+rVV10 single point with band energies, 6 runs (30 atoms, 36 k-points): from 6 s (bands at 1 k-point) to 15 s (bands at 320 k-points) on 16 vCPUs, summing to 73 s.", "BoltzTraP2, band interpolation and Boltzmann transport (30 atoms, 5 bands, 635 irreducible k-points): 11 s on 4 vCPUs (AMD EPYC).", "Together these used 20 vCPU-minutes."]}}